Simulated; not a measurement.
{"film": "amorphous In–Ga–Zn oxide (In:Ga:Zn = 1:1:4)", "defect": "an added O₂ molecule", "series": "O₂ molecules in amorphous In–Ga–Zn oxide (In:Ga:Zn = 1:1:4), from site to site", "method": "Plane-wave PAW DFT in our DFT code, at the one k-point (¼, ¼, ¼) and at the film's own fixed lattice. r²SCAN found the structures, with the middle of a smooth cutoff at 330 eV in the searches and then at 540 eV. HSE06, DD-PBE0 and HISS are single points at those structures, at 510 eV. DD-PBE0 has 1/ε∞ = 0.272 of exact exchange, by the film's calculated ε∞, and HISS is a double range-separated hybrid. An even number of electrons was relaxed without spin, and then tested for a lower magnetic state in r²SCAN, but not in the hybrids. \"HSE06, relaxed\" is no single point, but has each structure converged again in HSE06. At each charge DFT relaxed starting structures about the site. Where a first round of those gave a form of the wanted sort, with an even number of electrons, a learned potential proposed more. The lowest form of that sort was taken, which needn't be the lowest in the cell. Where hops were searched, it then settled, step by step, into any lower minimum that it reaches with its charge kept, either over less than 0.2 eV or, if that minimum is no hop away, by a way no higher than its lowest hop. The film wasn't annealed about it. The two added O stay bonded: as a molecule at 0, a superoxide at −1 and a peroxide at −2. Unlike other even forms, the molecule was relaxed with spin, as a triplet, and has to keep at least 1.4 of its spin of 2 on its own atoms. Two separate added O may lie lower, and so may the charge −4, as two oxide ions. The first starts lay within about 3.5 Å of the chosen O, and were followed wherever they relaxed to. No dispersion correction was added, which would lower a molecule's energy in the film. Its turning and rattling are treated as harmonic vibrations, which is crude in a wide void. A formation energy has the Fermi level at the same method's conduction edge, counts O from ½O₂ at rest, and has Kumagai and Oba's correction for a charge's images. A level (q/q′) is the Fermi level at which those charges' lowest forms tie. Unless they say otherwise, levels are counted from the same method's conduction edge in the perfect cell, with its atoms at rest, so a positive one is in the band. The valence edge is that cell's highest filled level, and a level under it means that the holes would rather be in the band. Two charges' forms may lie at different places, and what is calculated from both then includes the energy of that move. The edges are from a 2×2×2 mesh through Γ. Electrons that spread over more than a quarter of the atoms are the band's, and give no value. Atoms' charges and spins, lengths and harmonic wavenumbers are r²SCAN's, the last with all but the defect's own atoms held. A free energy adds the ideal gases, those atoms' modes and an O₂'s spin states, less the chosen O's three modes for each O of the film that those atoms include or replace, and no other change in the film's vibrations or edges. To see whether the glass itself had relaxed, each of r²SCAN's forms was undone and relaxed, which can miss a gain. A form one hop away wasn't, and may include one. It's the end of a hop that was recorded, and others may end lower. In, Ga and Zn count as bonded to O, F or N within 2.65, 2.35 and 2.5 Å, and to Cl within 0.35 more. Two anions are bonded within 2.1 Å, or 2.3 with Cl. A metal's count of O leaves out an added O₂. Its bond to O is broken or made if it passes that length by 0.15 Å on both sides. Coordinates are in Å from the middle of the defect's anions, or from the O that has most of a lone hole, as are a form's distances to the chosen site and to other forms. The film's change leaves out any atom that is added or taken out, with its bonds.", "film's_making": "The film is modelled by 6 cubic, periodic and stoichiometric cells of 156 atoms, with no surface and no hydrogen of their own. A learned potential cooled each from a melt, at 10 K/ps from 1,900 to 700 K, at no pressure. 2 more of this film's cells were dropped for beginning to crystallise. r²SCAN relaxed the cells to zero pressure, though a cube keeps a shear stress of about 1 GPa, and aged them: it put a vacancy (neutral, and +2) or a proton at each O, or a hydride beside each metal atom, relaxed, undid that and relaxed again, and kept any form that was over 0.04 eV lower with no O–O or metal–metal bond. A wider search can still find lower ones. A sputtered or ALD film isn't made so, and its structure may differ.", "known_errors": "At 30 sites of ten such defects in three compositions, r²SCAN's search was repeated with up to twice the starts and other random shakes. Of their 55 forms, 51 kept their energy within 0.05 eV. The other four differed by 0.3 to 0.5 eV (20 to 35% of r²SCAN's mean gap), two each way, so a search can miss a lower form. In cells four times as large, relaxed again in r²SCAN at the lower cutoff and with no new search, 55 formation energies moved by 0.13 eV, and 39 levels by 0.12 (root mean squares; both about 9% of that gap). Those of charged added O, of two holes and of two trapped electrons moved by up to 0.5. At the same structures, 16 r²SCAN levels differed in VASP by 0.04 eV, and 47 formation energies by 0.08 (root mean squares; 3 and 6% of that gap). From each method's conduction edge, 27 two-electron levels of added O, and of N, F or Cl in an O's place, lay on average 0.60 eV higher in r²SCAN than in the RPA with G₀W₀'s edge, and 0.42 higher in HSE06 (20 and 14% of G₀W₀'s gap). DD-PBE0's and HISS's differed from the RPA's by 2 and 4% of it (root mean squares).", "lab_check": "No energy or level of this defect in an amorphous film was compared with a measurement, so those and their trends with composition are unchecked. We found no sound measured energy of a peroxide of In, Ga or Zn. In crystals, the enthalpies of making Li₂O₂, SrO₂ and BaO₂ from their metals' oxides and O₂ were compared with measured ones, at 298 K and with r²SCAN's harmonic modes. HSE06's were too high by 0.29 eV for each added O (a root mean square; 49% of their size), which misses our bar of 0.2 eV, DD-PBE0's by 49%, HISS's by 41% and r²SCAN's by 27%. HSE06's changes between metals were off by 17% of the measured changes, within our bar of 50%. HSE06's gap of amorphous InGaZnO₄ is 21% under measured ones, and DD-PBE0's and HISS's are 8 to 9% over.", "cell": {"atoms": "In12 Ga12 Zn48 O84", "side_Å": 12.43, "film's_density_g/cm³": 5.7}, "site": "cell 2, site 75, an O that was chosen beside its cell's widest void, though its defect then led to a lower form of the cell", "cell's_gap_eV": {"r²SCAN": 1.13, "HSE06": 2.27, "DD-PBE0": 3.17, "HISS": 3.14, "HSE06, relaxed": 2.32}, "calculated_static_permittivity_in_the_correction": 12.2, "charges": [{"charge": "0", "starting_structures": "28, of which 8 shared their charge with a band, or had another spin on the molecule", "it_is": "a triplet O₂ molecule", "bonds": ["O–O at 1.230 Å"], "its_anions": [{"atom": "O", "its_metals_(and_how_many_O_each_has)": "none", "Bader_charge_e": -0.18, "spin": 0.77}, {"atom": "O", "its_metals_(and_how_many_O_each_has)": "Zn at 2.38 Å (4 O)", "Bader_charge_e": -0.09, "spin": 0.87}], "from_the_chosen_site_Å": 2.75, "film's_change": {"furthest_move": "Zn by 1.19 Å", "move_over_0.5_Å": "1 Zn and 3 O", "bonds_broken": "1 Zn–O", "bonds_made": "2 Zn–O"}, "atoms_within_3.5_Å_xyz": "O 0.57 0.13 -0.19; O -0.57 -0.13 0.19; O -0.03 1.33 2.32; Zn -1.74 1.52 1.45; O -0.36 -1.13 -2.53; O -1.20 -2.55 -0.18; Zn 1.87 1.10 1.86; Zn 0.28 -2.61 1.21; O -1.20 2.67 -0.14; In 0.78 2.71 -0.95; Zn 0.59 0.46 -2.93; Zn -2.13 -1.58 -1.57; Zn -2.12 1.63 -1.56; Zn 0.54 -2.63 -1.64; O 1.64 -2.76 -0.09; O 3.24 0.02 0.77; O 2.07 1.54 -2.17; O -0.50 2.07 -2.70", "its_own_atoms'_wavenumbers_cm⁻¹": [1380, 271, 189, 150, 140, 107], "formation_energy_eV": {"r²SCAN": 0.74, "HSE06": 1.39, "DD-PBE0": 1.38, "HISS": 1.44, "HSE06, relaxed": 1.33}, "to_add_for_a_free_energy_eV": {"against": "0.2 bar of O₂", "100 °C": 0.64}}, {"charge": "−1", "starting_structures": "14", "it_is": "a superoxide ion", "bonds": ["O–O at 1.345 Å"], "its_anions": [{"atom": "O", "its_metals_(and_how_many_O_each_has)": "Zn at 2.14 Å (4 O), In at 2.32 Å (5 O)", "Bader_charge_e": -0.49, "spin": 0.34}, {"atom": "O", "its_metals_(and_how_many_O_each_has)": "Zn at 2.18 Å (3 O), Zn at 2.19 Å (4 O)", "Bader_charge_e": -0.41, "spin": 0.42}], "from_the_chosen_site_Å": 3.08, "film's_change": {"furthest_move": "O by 1.39 Å", "move_over_0.5_Å": "2 O and 1 Zn", "bonds_broken": "1 Zn–O", "bonds_made": "1 In–O"}, "atoms_within_3.5_Å_xyz": "O 0.60 0.28 -0.13; O -0.60 -0.28 0.13; Zn -0.07 -2.27 0.85; Zn 1.71 0.85 1.61; Zn -1.89 1.21 1.10; O -0.32 1.38 2.28; In 0.67 2.37 -1.13; O -1.36 2.44 -0.43; O -0.43 -1.43 -2.72; Zn -2.19 1.32 -1.81; Zn 0.55 0.15 -3.09; O -1.66 -2.69 -0.17; O 1.36 -2.88 -0.26; O 3.22 -0.27 0.52; O 2.06 2.52 0.62; O 0.46 -1.89 2.70; Zn -2.19 -1.84 -1.81; O 2.02 1.28 -2.42; Zn -0.24 -0.12 3.47; O -0.58 1.76 -2.96", "its_own_atoms'_wavenumbers_cm⁻¹": [1067, 361, 299, 255, 220, 194], "highest_filled_Kohn–Sham_level,_where_it's_over_the_valence_edge_and_lies_at_the_defect,_from_the_conduction_edge_eV": {"r²SCAN": -0.95, "HSE06, relaxed": -1.87}, "formation_energy_eV": {"r²SCAN": 0.05, "HSE06": 0.46, "DD-PBE0": 0.07, "HISS": 0.05, "HSE06, relaxed": 0.38}, "of_which_the_images'_correction_in_r²SCAN_eV": 0.1, "to_add_for_a_free_energy_eV": {"against": "0.2 bar of O₂", "100 °C": 0.71}}, {"charge": "−2", "starting_structures": "40", "it_is": "a peroxide ion", "bonds": ["O–O at 1.482 Å"], "its_anions": [{"atom": "O", "its_metals_(and_how_many_O_each_has)": "Zn at 2.01 Å (3 O), Zn at 2.02 Å (4 O)", "Bader_charge_e": -0.69}, {"atom": "O", "its_metals_(and_how_many_O_each_has)": "Zn at 2.06 Å (4 O), In at 2.19 Å (4 O)", "Bader_charge_e": -0.72}], "from_the_chosen_site_Å": 3.06, "film's_change": {"furthest_move": "O by 1.46 Å", "move_over_0.5_Å": "3 O", "bonds_broken": "1 In–O and 2 Zn–O", "bonds_made": "2 In–O and 1 Zn–O"}, "atoms_within_3.5_Å_xyz": "O -0.69 -0.26 0.06; O 0.69 0.26 -0.06; Zn -0.09 -2.04 0.80; Zn -1.81 1.06 1.10; Zn 1.67 0.76 1.68; In 0.80 2.29 -0.87; O -0.31 1.35 2.40; O -1.28 2.41 -0.61; Zn 0.55 0.07 -2.99; Zn -2.09 1.19 -1.90; O -0.41 -1.54 -2.69; O 1.32 -2.90 -0.18; O -1.70 -2.75 -0.03; Zn -2.13 -1.91 -1.70; O 1.96 1.27 -2.37; O 3.27 -0.34 0.55; O 0.46 -1.90 2.71; O 2.17 2.49 0.79", "its_own_atoms'_wavenumbers_cm⁻¹": [882, 462, 377, 319, 272, 259], "highest_filled_Kohn–Sham_level,_where_it's_over_the_valence_edge_and_lies_at_the_defect,_from_the_conduction_edge_eV": {"r²SCAN": -0.35, "HSE06": -1.53, "DD-PBE0": -2.45, "HISS": -2.48, "HSE06, relaxed": -1.43}, "formation_energy_eV": {"r²SCAN": -0.3, "HSE06": -0.19, "DD-PBE0": -0.98, "HISS": -1.07, "HSE06, relaxed": -0.25}, "of_which_the_images'_correction_in_r²SCAN_eV": 0.4, "to_add_for_a_free_energy_eV": {"against": "0.2 bar of O₂", "100 °C": 0.76}}], "between_the_charges'_forms_in_r²SCAN_Å": {"0 and −1": 0.4, "0 and −2": 0.4, "−1 and −2": 0.1}, "levels_from_the_conduction_edge_eV": {"(0/−2)": {"r²SCAN": -0.52, "HSE06": -0.79, "DD-PBE0": -1.18, "HISS": -1.25, "HSE06, relaxed": -0.79}, "(0/−1)": {"r²SCAN": -0.7, "HSE06": -0.92, "DD-PBE0": -1.32, "HISS": -1.39, "HSE06, relaxed": -0.95}, "(−1/−2)": {"r²SCAN": -0.35, "HSE06": -0.66, "DD-PBE0": -1.05, "HISS": -1.12, "HSE06, relaxed": -0.63}}, "correlation_energy_U,_the_second_electron's_level_less_the_first's_eV": {"r²SCAN": 0.35, "HSE06": 0.27, "DD-PBE0": 0.26, "HISS": 0.28, "HSE06, relaxed": 0.32}, "stablest_of_these_charges_at_the_conduction_edge,_before_any_hop": {"r²SCAN": "−2", "HSE06": "−2", "DD-PBE0": "−2", "HISS": "−2", "HSE06, relaxed": "−2"}, "those_methods_agree_on_it": true, "notes": ["Adding this defect and undoing it lowered the cell by 0.60 eV in r²SCAN, so the search began again from the lower cell, in which the chosen O may have moved, and all values are counted from that."], "note_on_the_runs": "A run of rough relaxations has up to four, with the time of all and the steps of the longest.", "run_times": ["rough r²SCAN relaxations of a search, in our DFT code, 32 runs (156 to 158 atoms): 28 to 1,801 s each on 8 vCPUs (AMD EPYC, AMD EPYC 9755, Intel Xeon).", "rough r²SCAN relaxations of a search, in our DFT code, 80 runs (156 to 158 atoms): 54 to 2,291 s each on 4 vCPUs (AMD EPYC, Intel Xeon).", "relaxations with a learned potential, and not DFT, 8 runs (158 atoms): 5 to 8 s each on one shared H100.", "r²SCAN relaxation and single point, in our DFT code, 7 runs (156 to 158 atoms): 132 to 547 s each on 8 vCPUs (AMD EPYC, AMD EPYC 9755, Intel Xeon).", "r²SCAN relaxation and single point, in our DFT code (158 atoms): 784 s on 16 vCPUs (AMD EPYC).", "single points in HSE06, DD-PBE0, HISS, with the search for lower states, in our DFT code, 4 runs (156 to 158 atoms): 36 to 231 s each on one H100.", "HSE06 relaxation and single point, in our DFT code, 4 runs (156 to 158 atoms): 20 to 94 s each on one H100.", "r²SCAN force constants by finite differences, in our DFT code, 4 runs (156 to 158 atoms): 304 to 1,496 s each on 8 vCPUs (AMD EPYC 9755).", "the molecule O₂ in each method, in our DFT code (2 atoms): 50 s on one H200.", "single points in r²SCAN, HSE06, DD-PBE0, HISS, with the search for lower states, in our DFT code (156 atoms): 133 s on one H100.", "single points in HSE06, with the search for lower states, in our DFT code (156 atoms): 35 s on one H100."]}